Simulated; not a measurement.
{"material": "amorphous Cu₅₈Si₂₈P₁₄", "family": "amorphous metals", "design": {"base": "Cu", "second": "P", "second_percent": 14, "third": "Si", "third_percent": 28, "fourth": null, "fourth_percent": 0}, "nominal_atomic_percent": {"Cu": 58.0, "P": 14.0, "Si": 28.0}, "method": "One cell of this glass, which learned potentials quenched from the melt and DFT then relaxed. One cell's values scatter about the glass's. So fast a quench leaves more disorder than a real glass has, and the composition may really crystallise or unmix. VASP then calculated the cells in r²SCAN at one k-point, without spin. A cell counts as relaxed if no force is over 0.15 eV/Å. A learned potential proposes how the ions follow a strain, and directions in which it slides are pinned. That can leave one cell's modulus a fifth too high. The moduli are Voigt's averages, an upper bound. Neighbours are counted within the mean of their solid-angle shells (but within 0.4 Å of the sum of their covalent radii for a pair of B or P with B, Si, P or Ge), and their means are over the atoms. The mean bond length is over all those pairs. The check against measurements used each kind of bond's median instead, and not this mean. The formation energy is from the elements' crystals and molecules, whose runs had their own cutoff and k-meshes, with no correction.", "check_against_measurements": {"summary": "Against measurements on amorphous metals, this method's mean error, and its root-mean-square error in a change, were: density 3% high and 9% (31 cases); Young's modulus 9% low and 17% (58 cases, and 2 with no value). Over amorphous materials of all sorts, they were 1% high and 2% for 50 bond lengths, and 1% high and 13% for 53 coordination numbers. No formation energy or thermal conductivity was compared. Magnetisations were compared almost only for alloys rich in Fe, Co and Ni. The spins start parallel, so a dilute alloy can keep a moment here and really be no ferromagnet, as Co₄₅Y₅₅ did, with 0.12 T.", "properties": {"density": {"bar": "missed, with an error in a change of 9%, against a bar of 5.5% and 80% for predicting no change", "least_change_taken_as_resolved": "10%"}, "Young's modulus": {"bar": "missed, with an error in a change of 17% (20% among films), against a bar of 11% and 81% for predicting no change", "least_change_taken_as_resolved": "22%"}}}, "atoms_in_the_cell": {"Cu": 58, "P": 14, "Si": 28}, "density_g_per_cm3": 5.77, "youngs_modulus_gpa": null, "mean_coordination": 9.28, "mean_bond_length_angstrom": 2.568, "formation_energy_ev_per_atom": 0.069, "bulk_modulus_gpa": null, "shear_modulus_gpa": null, "failures": [], "structure_from_the_learned_potential": {"cubic_cell_side_angstrom": 11.367, "positions_angstrom": {"Cu": [[10.32, 8.67, 3.563], [7.412, 4.156, 6.021], [6.64, 5.781, 10.435], [1.0, 8.571, 4.873], [7.279, 10.949, 8.384], [5.312, 3.598, 10.423], [7.934, 0.789, 4.944], [3.348, 8.392, 10.68], [2.738, 3.901, 10.789], [11.167, 6.266, 4.542], [10.446, 10.547, 1.806], [11.004, 4.099, 9.53], [4.872, 0.346, 8.709], [4.316, 6.09, 0.098], [5.466, 0.645, 4.904], [8.411, 0.705, 1.529], [8.234, 1.91, 7.531], [7.243, 6.344, 8.024], [4.524, 2.904, 8.154], [9.927, 0.156, 8.247], [6.926, 3.901, 8.553], [3.975, 5.264, 9.021], [8.864, 4.84, 4.072], [7.138, 2.413, 0.254], [5.074, 3.157, 5.588], [9.237, 7.695, 8.34], [1.776, 2.571, 8.752], [3.575, 9.406, 8.299], [8.153, 7.167, 0.57], [3.223, 4.721, 6.536], [0.111, 6.603, 8.983], [4.612, 2.531, 3.191], [10.606, 6.042, 0.029], [5.697, 4.365, 1.376], [10.406, 4.162, 5.837], [10.828, 2.408, 7.637], [5.039, 9.021, 5.378], [2.906, 9.771, 1.432], [8.574, 9.697, 0.353], [1.714, 6.652, 6.562], [0.852, 8.157, 10.982], [2.331, 3.255, 2.305], [6.52, 6.851, 5.766], [7.199, 5.878, 2.5], [0.248, 11.065, 4.262], [10.679, 9.876, 6.264], [11.124, 9.212, 8.639], [10.311, 4.356, 1.916], [5.188, 0.663, 1.637], [9.665, 2.807, 0.11], [8.8, 0.658, 10.381], [8.265, 7.433, 4.192], [7.305, 8.319, 9.81], [0.513, 2.118, 5.29], [6.148, 8.755, 7.649], [2.473, 7.215, 1.49], [6.577, 11.343, 11.037], [4.254, 7.102, 7.214]], "P": [[10.891, 1.698, 9.865], [4.151, 1.185, 6.656], [0.925, 1.479, 2.854], [5.712, 7.597, 3.66], [1.951, 1.173, 6.841], [1.211, 11.26, 1.35], [2.921, 8.699, 6.126], [5.067, 9.905, 0.853], [9.04, 9.793, 9.471], [6.774, 1.485, 3.085], [4.136, 2.593, 0.869], [6.72, 10.424, 6.127], [1.69, 9.875, 9.614], [10.231, 2.049, 2.247]], "Si": [[8.655, 9.671, 5.15], [9.643, 6.49, 2.488], [10.346, 8.268, 0.999], [5.147, 7.34, 9.436], [1.309, 4.481, 5.184], [1.439, 0.585, 10.529], [6.714, 3.752, 3.717], [3.583, 4.394, 4.137], [9.481, 2.538, 4.336], [3.553, 1.662, 10.181], [1.643, 4.945, 8.354], [5.451, 5.039, 7.049], [5.301, 9.723, 9.876], [6.712, 8.603, 1.838], [8.339, 10.098, 2.814], [8.968, 6.229, 6.217], [2.057, 6.185, 10.513], [10.009, 0.746, 5.976], [10.949, 7.536, 6.729], [8.966, 5.7, 9.691], [1.488, 10.278, 7.171], [4.378, 6.076, 2.58], [1.084, 4.76, 0.897], [9.159, 4.137, 7.822], [1.687, 5.646, 3.039], [8.092, 4.615, 0.561], [0.991, 8.916, 2.412], [6.701, 1.746, 9.383]]}}, "structure_relaxed_by_dft": {"cubic_cell_side_angstrom": 11.218, "positions_angstrom": {"Cu": [[10.208, 8.552, 3.606], [7.397, 3.765, 5.92], [6.533, 5.533, 10.401], [1.013, 8.546, 4.949], [7.208, 10.821, 8.181], [5.207, 3.326, 10.266], [7.585, 1.208, 5.183], [3.339, 8.292, 10.641], [2.781, 3.793, 10.461], [11.021, 6.23, 4.435], [10.17, 10.561, 1.916], [11.186, 3.982, 9.54], [4.774, 0.281, 8.491], [4.212, 5.893, 0.03], [5.242, 0.458, 4.62], [8.358, 0.957, 1.332], [8.225, 1.985, 7.541], [6.914, 6.391, 8.013], [4.425, 2.755, 7.967], [9.876, 0.155, 8.1], [6.782, 3.886, 8.426], [4.362, 5.097, 8.822], [8.641, 4.825, 4.05], [7.418, 2.739, 11.037], [5.003, 3.017, 5.446], [9.038, 7.689, 8.093], [1.808, 2.545, 8.451], [3.397, 9.263, 8.273], [8.059, 7.154, 0.517], [3.228, 4.677, 6.401], [0.161, 6.563, 8.827], [4.516, 2.499, 3.114], [10.505, 5.963, 0.022], [5.679, 4.159, 1.292], [10.211, 4.267, 5.842], [10.671, 2.492, 7.615], [4.919, 9.027, 5.105], [2.732, 9.497, 1.565], [8.474, 9.671, 0.333], [1.677, 6.582, 6.57], [0.905, 8.0, 11.121], [2.349, 3.103, 2.172], [6.384, 6.944, 5.703], [7.036, 5.766, 2.403], [0.684, 11.151, 4.617], [10.406, 9.815, 6.07], [10.998, 9.133, 8.395], [10.328, 4.381, 2.182], [4.785, 0.444, 1.906], [9.903, 2.868, 0.242], [8.647, 0.723, 10.145], [8.126, 7.301, 4.131], [7.196, 8.261, 9.682], [0.463, 2.297, 5.344], [5.903, 8.803, 7.533], [2.627, 6.934, 1.522], [6.357, 0.297, 11.106], [4.213, 6.986, 7.175]], "P": [[10.8, 1.63, 9.734], [4.09, 1.064, 6.429], [1.011, 1.399, 2.87], [5.732, 7.54, 3.513], [1.935, 1.107, 6.644], [1.11, 11.017, 1.407], [2.973, 8.544, 6.074], [4.866, 9.75, 0.819], [8.935, 9.712, 9.332], [6.688, 1.162, 2.973], [4.103, 2.389, 0.809], [6.636, 10.288, 5.924], [1.576, 9.583, 9.651], [10.162, 1.984, 2.362]], "Si": [[8.45, 9.556, 4.873], [9.4, 6.44, 2.412], [10.26, 8.301, 1.169], [5.063, 7.272, 9.402], [1.284, 4.492, 5.102], [1.37, 0.465, 10.493], [6.672, 3.472, 3.578], [3.491, 4.388, 4.006], [9.356, 2.614, 4.356], [3.414, 1.472, 9.984], [1.892, 4.954, 8.342], [5.49, 4.949, 6.709], [5.26, 9.683, 9.776], [6.606, 8.608, 1.697], [7.966, 10.294, 2.703], [8.711, 6.168, 6.196], [1.809, 5.965, 10.576], [9.8, 0.852, 5.908], [10.766, 7.442, 6.585], [8.794, 5.885, 9.593], [1.413, 10.118, 6.884], [4.499, 5.934, 2.505], [0.874, 4.104, 0.647], [9.088, 4.247, 7.869], [1.358, 5.356, 2.778], [8.29, 4.701, 0.649], [1.092, 8.177, 2.635], [6.577, 1.664, 9.131]]}}, "notes_on_the_results": {"why_null": "Values of youngs_modulus_gpa, bulk_modulus_gpa and shear_modulus_gpa that aren't known to be sound are left out."}, "run_times": ["melt and quench on the learned potential PET-MAD-S 1.6, 6 runs (100 atoms): 6,979 to 8,510 s each on 4 vCPUs (AMD EPYC).", "r²SCAN relaxation in VASP, 6 runs (100 atoms): 983 to 3,368 s each on 16 vCPUs (AMD EPYC, Intel Xeon).", "r²SCAN elastic constants in VASP, 5 runs (100 atoms): 1,424 to 2,049 s each on 16 vCPUs (AMD EPYC, Intel Xeon).", "r²SCAN elastic constants in VASP, with no result: 1,378 s on 16 vCPUs (AMD EPYC)."]}